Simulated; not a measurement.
{"formula": "Sr2Rh4PdSn3", "space_group": "P-4m2", "property": "optical response and colour of a metal", "method": {"name": "r²SCAN", "program": "dft", "known_error": "In our tests on 21 metals, its reflectance near 633 nm missed the measured one by 4 percentage points in the median, but by 19 to 28 in copper, TiN and AuAl₂, and in an earlier test by 38 in VN."}, "notes": ["The spectrum is that of independent particles, without local fields or spin–orbit coupling. The free electrons' damping isn't calculated, but taken as 0.1 eV. The transitions between bands are smeared by 0.1 eV, and their lifetimes, which would smooth peaks and dips, are left out.", "A reflectance is a flat surface's at normal incidence, and the colour is that of its mirror reflection in daylight. They and ε are means over polarisations. The film is free-standing and has that mean ε, and the sunlight is AM1.5G. The sphere is far smaller than the wavelength, and a value for a range is a mean over photon energy.", "The lowest plasmon is taken as the first energy at which ε₁ rises through zero with an ε₂ under 2, or under 5 if that zero is sharp. The strongest peak of energy loss can lie far higher. Over 8 eV ε₁ often grazes zero, so the plasmon can be many eV wide, and another zero could have counted. Its energy hasn't been tested against measurement."], "values": {"unscreened_plasma_energy_of_free_electrons_eV": 2.5, "least_unscreened_plasma_energy_over_polarisations_eV": 1.77, "polarisation_of_plasmon_and_onset": "across c", "lowest_plasmon_eV": 12.37, "interband_onset_eV": null, "reflectance_percent": {"450 nm": 50, "550 nm": 53, "633 nm": 52, "650 nm": 53}, "permittivity_at_633_nm": {"ε1": -2.5, "ε2": 15}, "interband_ε2": {"0.5 eV": 66, "0.75 eV": 52, "1 eV": 39, "1.25 eV": 27, "1.5 eV": 22, "2 eV": 15, "3 eV": 10, "5 eV": 4.0}, "plasmonic_quality_−ε1/ε2_at_633_nm": 0.17, "colour_CIELAB": {"L*": 77, "a*": -1, "b*": 2, "C*": 3}, "sunlight_absorbed_by_an_opaque_piece_percent": 42, "daylight_through_a_10_nm_film_percent": 30, "width_of_hyperbolic_range_eV": 0.0, "absorption_of_a_small_sphere_in_water_um2_per_um3": {"400 to 700 nm": 21, "700 to 1350 nm": 6.0}, "mean_interband_ε2_from_800_to_2500_nm": 40}, "structure": {"cell": {"a": 4.424, "c": 10.941}, "sites": [["Sr", "2g", 0, 0.5, 0.2546], ["Rh", "1a", 0, 0, 0], ["Rh", "1b", 0.5, 0.5, 0], ["Rh", "2g", 0, 0.5, 0.6336], ["Pd", "1c", 0.5, 0.5, 0.5], ["Sn", "1d", 0, 0, 0.5], ["Sn", "2g", 0, 0.5, 0.8728]], "relaxed_in": "r²SCAN", "starting_structure": "a calculated one from the Alexandria database"}, "ground_state": {"method": "r²SCAN", "program": "dft", "energy_above_hull_meV_per_atom": 45, "magnetic_order": "none"}, "notes_on_the_results": {"notes": ["The free electrons' plasma energy is 2.50 eV (2.8 across c and 1.8 along c). The plasmon is given for light polarised across c, where the crystal conducts best. That polarisation's ε₁ first rises through zero at 2.00 eV, but with an ε₂ of 14 that is too damped to count as a plasmon. The lowest zero that is sharp, or has little loss, is the plasmon at 12.37 eV.", "For light polarised across c, the ε₂ of the transitions between bands is already over 1 at 0.3 eV, the lowest energy that is looked at, so no onset is given. A clear window, in which it stays under 1 just above the plasmon, is looked for only where the plasmon lies under 5 eV.", "At 633 nm, by axis, ε is −0.59 + 14i across c and −6.4 + 18i along c. Depending on the polarisation, it reflects 48% across c and 60% along c, a contrast of 12 points.", "Between 0.5 and 5 eV, a small sphere of it in water absorbs with its most prominent peak at 4.84 eV, where its cross-section for each volume is 85 μm² per μm³ and ε is −2.0 + 5.3i for the polarisation that absorbs most. The sphere's plasmon needs ε₁ near −3.5 and a small ε₂.", "From 5.05 eV to 5.98 eV, ε₁ is negative for one polarisation and positive for another, and that is the widest of several such stretches. But to count as hyperbolic it has to be larger in size than ε₂ in both, and no such range is 0.05 eV wide. Within that stretch it comes nearest at 5.48 eV, where ε is 0.53 + 3.7i across c and −0.56 + 4.2i along c."]}, "run_times": {"this_property": ["r²SCAN single point with independent-particle optics (10 atoms, 294 k-points, 147-point k-mesh for the optics, 172 bands, k·p interpolation between the k-points): 2.4 min on 4 vCPUs (AMD EPYC)."]}}